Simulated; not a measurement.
{"formula": "Ba2CeNpS6", "space_group": "P2_1/c", "property": "electric field gradients and quadrupole couplings", "method": {"name": "r²SCAN+rVV10", "program": "dft", "known_error": "In our tests on 74 crystals, none a known magnet or with a U, 83 quadrupole couplings lay typically 10% from the measured ones, but small ones can be far off, and in four salts with nearly degenerate d orbitals Fe's Mössbauer splittings were mostly 1.6 to 3 times too large."}, "notes": ["The gradients are for atoms at rest. Vzz is the tensor's principal value of largest size. A coupling is the size of eQVzz/h, for the isotope's tabulated quadrupole moment Q (Stone, IAEA, INDC(NDS)-0833, 2021). A site's number counts its element's sites in the structure's order.", "Spin–orbit coupling is left out, which can move the gradients at and beside Ce and Np. In our tests it moved some heavy elements' by next to nothing, and Bi's in Bi₂Se₃ by over half.", "The gradients are those of the magnetic state, whose order, uneven filling of the orbitals or slight distortion can give a site a gradient or an asymmetry that the structure's symmetry forbids. Where it makes a site's atoms differ, the largest is given. An NQR line leaves out the hyperfine field of that order, which would split it.", "The remaining notes are on the crystal's structure and ground state.", "r²SCAN leaves the 4f electron of trivalent Ce at the Fermi level, which can make an insulator a metal. A partly filled 4f shell has several states in r²SCAN, and a calculation can end in one that is up to 0.1 eV per atom above the lowest.", "A partly filled 5f shell has several states in r²SCAN, and a calculation can end in one that is up to 0.1 eV per atom above the lowest, with another gap and another ranking of the magnetic orders.", "The ground state's moments on neptunium are the spins alone, without the orbital moments that spin–orbit coupling brings. The real moments on neptunium, and their order, may be quite different, or they may vanish.", "r²SCAN puts the filled 5f levels of neptunium too high and the empty ones too low, so the real gap may be much wider than r²SCAN's.", "With spin–orbit coupling a gap in r²SCAN+rVV10 is usually too narrow, so it needn't be nearer the real one than the gap without.", "r²SCAN+rVV10 can choose the wrong magnetic order, or give one to a crystal that really has none."], "caution": "Some of these results are doubtful; see the notes after them.", "values": {"sites": {"Ba": {"Vzz_1e21_V_per_m2": -4.5, "asymmetry": 0.22, "isotope": "137Ba", "quadrupole_coupling_size_MHz": 25.7, "highest_NQR_line_MHz": 12.9}, "Ce": {"Vzz_1e21_V_per_m2": null}, "Np": {"Vzz_1e21_V_per_m2": null}, "S1": {"Vzz_1e21_V_per_m2": 0.28, "asymmetry": 0.89, "Vzz_axis": "at 80° to its shortest bond (to Np)", "isotope": "33S", "quadrupole_coupling_size_MHz": 0.474, "highest_NQR_line_MHz": 0.266}, "S2": {"Vzz_1e21_V_per_m2": 1.36, "asymmetry": 0.51, "Vzz_axis": "at 84° to its shortest bond (to Np)", "isotope": "33S", "quadrupole_coupling_size_MHz": 2.29, "highest_NQR_line_MHz": 1.19}, "S3": {"Vzz_1e21_V_per_m2": 1.33, "asymmetry": 0.56, "Vzz_axis": "at 84° to its shortest bond (to Np)", "isotope": "33S", "quadrupole_coupling_size_MHz": 2.23, "highest_NQR_line_MHz": 1.17}}}, "structure": {"cell": {"a": 7.21, "b": 7.482, "c": 12.627, "beta": 124.82}, "sites": [["Ba", "4e", 0.2669, 0.0618, 0.75], ["Ce", "2a", 0, 0, 0], ["Np", "2d", 0.5, 0, 0.5], ["S", "4e", 0.1632, 0.0214, 0.2515], ["S", "4e", 0.2483, 0.7003, 0.0465], ["S", "4e", 0.3481, 0.2035, 0.0464]], "relaxed_in": "r²SCAN+rVV10", "starting_structure": "a calculated one from the Alexandria database"}, "ground_state": {"method": "r²SCAN+rVV10", "program": "dft", "energy_above_hull_meV_per_atom": 8, "magnetic_order": "ferromagnetic", "kind_of_order_is_decided_in_this_method": false}, "notes_on_the_results": {"notes": ["In 10²¹ V/m², Vzz comes out as +1.59 (asymmetry 0.82) at Ce and −3.3 (asymmetry 0.89) at Np. That isn't given as a value, since the f shell may be partly filled, and this calculation can't be relied on for which of its orbitals are filled.", "By Löwdin's projections, S1's p orbital along the axis of Vzz holds 1.57 electrons, and the two across it 1.53 each on average; S2's p orbital along the axis of Vzz holds 1.57 electrons, and the two across it 1.54 each on average; S3's p orbital along the axis of Vzz holds 1.57 electrons, and the two across it 1.54 each on average. These counts move charge from anions to cations, so they compare only between sites with like neighbours, and to about 0.03 electron. In our tests an imbalance of under 0.2 electron followed the gradient poorly.", "Where the asymmetry is near 1, Vzz's sign and axis say little.", "The remaining notes are on the crystal's structure and ground state.", "The magnetic order is undecided, since the lowest states are too close to rank with confidence. The spins lie 7.2 Å or more apart and hardly couple, so they would be paramagnetic at all but the lowest temperatures.", "The gap depends on the order: in r²SCAN+rVV10 and on the same k-points, another state, with opposed spins and no net moment, has a gap that is 0.09 eV wider.", "Its Ce comes out tetravalent, with no moment, which is doubtful in a compound without N, O, F or Cl: in our tests Ce was trivalent in all 30 such compounds that had a gap and a measured structure, though most of their formulas ask for that. So the real crystal, if it exists, may have moments on Ce, and then a narrower gap or none, whatever the method's usual error."]}, "run_times": {"this_property": ["r²SCAN+rVV10 single point with electric field gradients (20 atoms, 80 k-points, spin-polarised): 3.7 min on 16 vCPUs (Intel Xeon).", "r²SCAN+rVV10 single point (20 atoms, 80 k-points, spin-polarised): 3.7 min on 16 vCPUs (Intel Xeon).", "Together these used 2.0 vCPU-hours."]}}